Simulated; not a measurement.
{"material": "amorphous SiO₂/largely crystalline HfO₂ with an oxide layer of 75% Mg and 25% Ge", "family": "dipole layers between amorphous silica and largely crystalline hafnia", "design": {"dopant": "Ge", "codopant": "Mg", "share": 75}, "added_cations_1e14_per_cm2": {"Ge": 1.81, "Mg": 5.44}, "method": "Learned potentials made this structure. NEP89 quenched the two films, and PET-MAD relaxed them, and then, with every mass set to 25 u, melted the middle of the stack at 5000 K, held it at 3200 K for 4.5 ps, cooled it to 1400 K in 9 ps and then to 100 K, and relaxed it. r²SCAN at 500 eV (PAW, Γ point, dipole correction) then relaxed it for up to 12 steps, towards 0.12 eV/Å. Atoms tagged 0 stayed where the potentials put them, and those tagged 2 moved as one body. The undoped stacks' and crystalline oxides' values were calculated beforehand in the DFT code, with the same PAW files. A threshold shift is the vacuum step of a blank, which is the same stack with a layer of HfO₂, less this stack's.", "check_against_measurements": "This method missed its check: for six elements, differences between mean shifts were 0.32 V off, where 0.25 was allowed and predicting no change gives 0.44. That supports a large change's direction, and not its size. The other quantities are unchecked. No measured shift was compared for Ge.", "limits": "There is no silicon channel, gate metal or fixed charge, and the layer was put at the interface by hand. The potentials have no explicit long-range electrostatics. PET-MAD's energies favour large dipoles more than r²SCAN's do, so it probably exaggerates differences between layers. The slab's free faces can set its gap. The melt's height is fixed by an assumed volume for each oxide, which the added thickness mostly repeats.", "note": "This is one small glass. Its step scatters from glass to glass by 0.6 to 1.2 V, depending on the layer, so only the mean of many is a prediction. A state's shares are as the DFT code divides it among the atoms, and another division would give other shares.", "zero_of_the_shifts": "The blank only adds HfO₂ to HfO₂, which should shift nothing, yet its vacuum step lies 0.26 ± 0.05 V from that of the stack with no layer, for an unknown cause. So the zero of these shifts is unsure by about that much, and those from the blank were mostly more negative than the measured ones.", "threshold_shift_of_all_cells_V": {"mean": -0.305, "standard_error": 0.086, "cells": 127, "mean_from_the_stack_with_no_layer": -0.042}, "r2SCAN": {"vacuum_step_hafnia_less_silica_eV": -2.551, "slab_gap_eV": 2.93, "highest_filled_state_shares": {"Si": 0.04, "O": 0.94, "Hf": 0.0, "Ge": 0.0, "Mg": 0.02}, "lowest_empty_state_shares": {"Si": 0.0, "O": 0.4, "Hf": 0.6, "Ge": 0.0, "Mg": 0.0}, "threshold_shift_V": 0.95, "largest_force_left_eV_per_angstrom": 0.057, "dopants": {"Ge": {"effective_coordination_number": 3.95, "oxygen_bond_angstrom": 1.756, "share_of_its_oxygens_on_Si": 0.12, "share_of_its_oxygens_on_Hf": 0.62}, "Mg": {"effective_coordination_number": 3.95, "oxygen_bond_angstrom": 1.993, "share_of_its_oxygens_on_Si": 0.67, "share_of_its_oxygens_on_Hf": 0.33}}, "Si_O_Si_bridges": 42, "oxygens_on_one_Si": 12, "O_O_bonds": 0}, "structure_from_the_learned_potentials": {"cell_angstrom": [10.5, 10.5, 28.0], "elements": "Si Si Si Si O Si O O O O O O O O Si O Si O O O O Si Si O Si O Si Si O Si O Si O O Si O O Si Si O Si O O O Si O Si O O O O O O O O Si O O O Si O O O O O O Si O O O Si O O O O Hf Hf Hf O O Hf O Hf O Hf O O Hf O O Hf Hf O O Hf Hf O O Hf Hf O O O O Hf O O Hf O Hf O O Hf O O O O O O O Hf O O O O Hf Hf O O O O O Hf Hf O O O O O O O O Hf Hf Ge Mg O O Mg O O O O Mg O O Ge Mg O Mg Mg O", "tags": "101101010100101010011001100100000010100100011100110111110010110101011110122222222111122111122121111111221112212121212212111211212211122212122222111111111111111111", "positions_angstrom": [[3.987, 10.478, 11.673], [0.029, 0.477, 6.178], [5.569, 5.066, 14.21], [1.5, 0.987, 9.921], [0.359, 4.674, 5.539], [7.359, 2.756, 10.869], [9.82, 3.483, 7.561], [4.807, 0.64, 12.843], [0.684, 6.24, 7.749], [6.963, 9.336, 12.043], [0.181, 1.954, 5.527], [3.672, 9.9, 7.83], [10.058, 7.567, 10.016], [10.15, 7.222, 5.55], [4.914, 3.772, 9.442], [7.643, 7.976, 5.628], [10.262, 6.24, 9.074], [6.54, 6.491, 7.426], [8.519, 3.264, 5.258], [4.765, 10.195, 10.243], [1.356, 7.55, 11.988], [5.299, 6.483, 8.438], [2.772, 0.63, 7.229], [5.503, 6.704, 14.42], [8.111, 10.114, 11.306], [7.267, 3.893, 7.48], [9.726, 9.904, 8.699], [4.344, 7.389, 15.321], [4.418, 3.445, 7.929], [9.18, 8.419, 6.054], [9.658, 9.838, 5.379], [4.358, 3.107, 6.359], [4.987, 6.878, 5.347], [2.139, 1.494, 8.457], [3.717, 4.892, 11.825], [1.559, 10.446, 6.387], [2.836, 8.381, 9.849], [0.732, 6.16, 6.119], [6.57, 6.749, 5.838], [5.247, 7.985, 9.001], [3.713, 6.039, 6.01], [9.44, 8.628, 7.674], [3.912, 6.239, 7.614], [3.673, 3.921, 10.504], [4.139, 9.143, 9.196], [3.658, 6.445, 11.393], [8.556, 4.02, 8.435], [9.779, 0.637, 7.623], [5.049, 4.708, 12.73], [9.535, 6.383, 12.557], [2.232, 6.563, 5.617], [7.911, 1.314, 11.452], [5.56, 5.277, 9.471], [9.5, 9.997, 12.153], [8.474, 3.108, 9.72], [0.023, 6.829, 11.43], [7.074, 5.351, 5.187], [8.817, 5.601, 8.758], [7.446, 3.841, 11.981], [9.993, 3.36, 5.95], [0.465, 5.454, 10.42], [0.585, 2.097, 10.674], [3.708, 4.437, 5.662], [0.608, 10.153, 9.539], [3.584, 1.677, 6.27], [5.941, 2.683, 10.044], [7.146, 3.866, 5.856], [7.087, 4.621, 14.661], [2.602, 0.657, 11.079], [8.449, 9.946, 9.703], [2.844, 7.837, 11.385], [5.812, 2.971, 5.625], [6.308, 5.448, 17.334], [0.715, 6.733, 22.76], [7.718, 6.732, 22.753], [4.218, 0.114, 21.282], [5.967, 2.778, 22.383], [7.717, 0.115, 21.284], [5.967, 4.249, 20.99], [9.469, 6.777, 20.797], [9.466, 2.778, 22.389], [5.912, 0.422, 17.096], [4.39, 9.551, 17.477], [4.303, 0.435, 19.132], [0.594, 9.433, 17.507], [5.968, 6.776, 20.797], [9.468, 4.249, 20.999], [4.457, 4.49, 17.228], [4.567, 8.982, 15.477], [4.236, 5.554, 19.138], [7.741, 9.81, 16.977], [7.718, 5.363, 21.28], [7.713, 3.926, 22.81], [0.737, 2.731, 18.239], [0.718, 5.365, 21.285], [7.678, 4.133, 16.66], [2.45, 5.064, 17.262], [9.173, 8.406, 17.546], [0.555, 4.406, 17.023], [2.453, 1.534, 18.687], [9.562, 0.405, 17.104], [2.914, 6.999, 14.543], [2.464, 1.529, 20.8], [2.466, 9.502, 20.999], [9.466, 1.627, 18.692], [0.677, 0.32, 19.168], [0.332, 8.821, 15.252], [0.715, 0.116, 21.286], [5.969, 1.526, 20.8], [5.839, 6.885, 18.687], [2.463, 6.78, 20.802], [5.963, 3.037, 16.913], [4.217, 5.364, 21.281], [3.968, 2.835, 18.389], [4.219, 6.73, 22.755], [6.34, 8.536, 17.738], [9.466, 9.5, 20.994], [4.218, 3.923, 22.808], [2.481, 0.039, 17.312], [5.968, 9.498, 20.993], [5.987, 1.775, 18.543], [7.706, 0.434, 19.059], [7.697, 6.182, 19.275], [0.716, 1.483, 22.76], [0.695, 5.537, 19.032], [9.534, 6.811, 18.726], [2.467, 2.777, 22.386], [9.262, 5.393, 17.279], [7.716, 9.174, 22.81], [0.714, 9.175, 22.811], [0.776, 8.08, 18.986], [4.314, 6.758, 16.836], [2.494, 6.788, 18.593], [2.466, 8.028, 22.387], [4.218, 9.172, 22.809], [0.717, 3.926, 22.813], [1.971, 7.912, 16.9], [7.717, 1.483, 22.759], [4.006, 8.189, 18.911], [4.216, 1.481, 22.754], [2.467, 4.25, 20.996], [9.466, 1.529, 20.803], [5.967, 8.026, 22.383], [9.466, 8.027, 22.383], [0.011, 2.658, 14.606], [6.061, 9.875, 13.673], [7.973, 2.939, 18.383], [3.552, 8.976, 12.274], [2.411, 4.795, 14.565], [7.68, 9.771, 15.038], [10.33, 1.044, 14.115], [4.355, 4.483, 15.178], [2.385, 4.486, 12.647], [9.9, 1.445, 12.144], [0.714, 5.795, 15.317], [9.431, 3.265, 15.901], [1.339, 7.412, 15.298], [9.485, 9.759, 14.091], [1.45, 3.255, 15.431], [0.945, 3.825, 11.487], [8.583, 4.794, 13.09], [10.144, 3.446, 13.054]]}, "structure_after_r2SCAN": {"cell_angstrom": [10.5, 10.5, 28.0], "elements": "Si Si Si Si O Si O O O O O O O O Si O Si O O O O Si Si O Si O Si Si O Si O Si O O Si O O Si Si O Si O O O Si O Si O O O O O O O O Si O O O Si O O O O O O Si O O O Si O O O O Hf Hf Hf O O Hf O Hf O Hf O O Hf O O Hf Hf O O Hf Hf O O Hf Hf O O O O Hf O O Hf O Hf O O Hf O O O O O O O Hf O O O O Hf Hf O O O O O Hf Hf O O O O O O O O Hf Hf Ge Mg O O Mg O O O O Mg O O Ge Mg O Mg Mg O", "tags": "101101010100101010011001100100000010100100011100110111110010110101011110122222222111122111122121111111221112212121212212111211212211122212122222111111111111111111", "positions_angstrom": [[3.933, 10.544, 11.631], [0.029, 0.477, 6.178], [5.464, 5.248, 14.034], [1.464, 1.019, 9.895], [0.359, 4.674, 5.539], [7.287, 2.763, 10.852], [9.82, 3.483, 7.561], [4.764, 0.736, 12.768], [0.684, 6.24, 7.749], [6.929, 9.336, 11.985], [0.181, 1.954, 5.527], [3.672, 9.9, 7.83], [10.015, 7.637, 9.955], [10.15, 7.222, 5.55], [4.881, 3.794, 9.426], [7.643, 7.976, 5.628], [10.239, 6.286, 9.048], [6.54, 6.491, 7.426], [8.519, 3.264, 5.258], [4.719, 10.229, 10.221], [1.278, 7.656, 11.965], [5.299, 6.483, 8.438], [2.772, 0.63, 7.229], [5.383, 6.887, 14.204], [8.057, 10.132, 11.236], [7.267, 3.893, 7.48], [9.726, 9.904, 8.699], [4.23, 7.578, 15.11], [4.418, 3.445, 7.929], [9.18, 8.419, 6.054], [9.658, 9.838, 5.379], [4.358, 3.107, 6.359], [4.987, 6.878, 5.347], [2.139, 1.494, 8.457], [3.63, 4.961, 11.718], [1.559, 10.446, 6.387], [2.776, 8.45, 9.819], [0.732, 6.16, 6.119], [6.57, 6.749, 5.838], [5.22, 7.977, 9.033], [3.713, 6.039, 6.01], [9.44, 8.628, 7.674], [3.912, 6.239, 7.614], [3.589, 3.972, 10.42], [4.122, 9.148, 9.187], [3.556, 6.514, 11.314], [8.556, 4.02, 8.435], [9.779, 0.637, 7.623], [4.998, 4.802, 12.571], [9.426, 6.538, 12.495], [2.232, 6.563, 5.617], [7.83, 1.317, 11.41], [5.559, 5.281, 9.479], [9.469, 10.049, 12.051], [8.428, 3.129, 9.732], [-0.046, 6.933, 11.387], [7.074, 5.351, 5.187], [8.817, 5.601, 8.758], [7.375, 3.821, 11.99], [9.993, 3.36, 5.95], [0.427, 5.544, 10.423], [0.54, 2.147, 10.602], [3.708, 4.437, 5.662], [0.587, 10.169, 9.556], [3.584, 1.677, 6.27], [5.868, 2.687, 10.048], [7.146, 3.866, 5.856], [6.975, 4.835, 14.517], [2.548, 0.725, 11.072], [8.409, 9.974, 9.644], [2.769, 7.916, 11.351], [5.812, 2.971, 5.625], [6.173, 5.641, 17.166], [0.563, 7.004, 22.539], [7.566, 7.004, 22.532], [4.066, 0.385, 21.061], [5.815, 3.05, 22.162], [7.566, 0.387, 21.063], [5.815, 4.52, 20.769], [9.318, 7.049, 20.576], [9.315, 3.049, 22.168], [5.765, 0.646, 16.891], [4.241, 9.777, 17.247], [4.147, 0.656, 18.921], [0.462, 9.651, 17.276], [5.817, 7.048, 20.576], [9.316, 4.52, 20.778], [4.324, 4.7, 17.041], [4.464, 9.169, 15.262], [4.088, 5.794, 18.931], [7.599, 10.034, 16.808], [7.566, 5.635, 21.059], [7.562, 4.197, 22.589], [0.593, 2.964, 18.073], [0.566, 5.637, 21.064], [7.542, 4.338, 16.473], [2.322, 5.286, 17.053], [9.023, 8.634, 17.35], [0.419, 4.63, 16.845], [2.301, 1.761, 18.463], [9.423, 0.628, 16.894], [2.797, 7.164, 14.366], [2.312, 1.801, 20.579], [2.314, 9.773, 20.778], [9.327, 1.856, 18.466], [0.53, 0.549, 18.954], [0.203, 9.001, 15.089], [0.564, 0.387, 21.065], [5.817, 1.797, 20.579], [5.693, 7.116, 18.462], [2.312, 7.051, 20.581], [5.819, 3.249, 16.714], [4.066, 5.636, 21.06], [3.82, 3.051, 18.194], [4.067, 7.002, 22.534], [6.188, 8.767, 17.539], [9.314, 9.772, 20.773], [4.066, 4.195, 22.587], [2.33, 0.272, 17.092], [5.816, 9.769, 20.772], [5.834, 1.999, 18.328], [7.567, 0.653, 18.859], [7.553, 6.433, 19.064], [0.565, 1.755, 22.539], [0.556, 5.777, 18.823], [9.384, 7.042, 18.501], [2.315, 3.049, 22.165], [9.114, 5.601, 17.092], [7.564, 9.446, 22.589], [0.562, 9.447, 22.59], [0.641, 8.312, 18.749], [4.211, 6.968, 16.633], [2.358, 7.022, 18.371], [2.314, 8.3, 22.166], [4.066, 9.444, 22.588], [0.566, 4.197, 22.592], [1.877, 8.139, 16.679], [7.566, 1.754, 22.538], [3.858, 8.424, 18.686], [4.065, 1.753, 22.534], [2.316, 4.522, 20.776], [9.315, 1.8, 20.582], [5.816, 8.298, 22.162], [9.314, 8.298, 22.162], [-0.095, 2.791, 14.487], [5.997, 9.964, 13.554], [7.81, 3.14, 18.198], [3.498, 9.042, 12.244], [2.287, 4.955, 14.436], [7.566, 9.937, 14.889], [10.209, 1.173, 14.018], [4.241, 4.696, 15.004], [2.318, 4.552, 12.559], [9.825, 1.511, 12.036], [0.583, 5.991, 15.146], [9.307, 3.444, 15.752], [1.223, 7.6, 15.091], [9.347, 9.89, 13.964], [1.332, 3.423, 15.316], [0.898, 3.875, 11.392], [8.507, 4.916, 12.959], [10.081, 3.574, 12.935]]}, "run_times": ["melt and quench of 2 cells with the learned potential PET-MAD, 64 runs (162 atoms): 1,965 to 5,062 s each on 4 vCPUs (AMD EPYC, Intel Xeon).", "r²SCAN relaxation, 128 runs (162 atoms): 95 to 1,274 s each on 16 vCPUs (AMD EPYC, Intel Xeon).", "HSE06 single point, 3 runs (162 atoms): 422 to 584 s each on 16 vCPUs (AMD EPYC)."]}